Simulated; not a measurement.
{"formula": "NiPtP", "space_group": "P2_1/m", "property": "orbital make-up of the electronic states", "method": {"name": "r²SCAN, with Löwdin's projections of the states", "program": "our DFT code", "known_error": "In our tests on 61 crystals, our DFT code and VASP agreed within 0.05 eV on a centre and 1 point on a share nine times in ten, but another choice of orbitals often changes a share by 10 to 60% of itself, and typically moves a centre by 0.1 eV, or by 0.3 for an early metal's d and 0.7 for a metal's p."}, "notes": ["Our DFT code projects the states on free atoms' orbitals, made orthogonal by Löwdin's method, and our own script averages over energy, so counts and shares are approximate.", "A shell's centre is the mean energy of the middle 80% of its filled states, over all its element's atoms, and its marks are the means around their 10% and 90% points. Its count includes its share of the bonds, so a formally empty shell has one too.", "Energies are from the Fermi level, and states are counted down to −12 eV, or −17 for P 3p. A shell may have gaps between its marks, so its centre is a mean and needn't be a level. Weight in a distant band can pull a mark far out, and the centre too.", "Densities of states are of both spins, and are converged to about 5%, except beside narrow peaks and in dips. Those at the Fermi level are averaged over about 0.1 eV, so beside a steep edge they take in its tail.", "The rest of the states lies in shells that aren't named, such as most elements' outer s, or in no orbital, as between the atoms. Most metals' empty p shells aren't projected on, so their neighbours' counts and shares take in part of that weight.", "These states are calculated without spin–orbit coupling, which would split Pt 5d."], "structure": {"cell": {"a": 4.254, "b": 3.523, "c": 5.653, "beta": 106.38}, "sites": [["Ni", "2e", 0.1934, 0.25, 0.4362], ["Pt", "2e", 0.2109, 0.25, 0.932], ["P", "2e", 0.639, 0.25, 0.3047]], "relaxed_in": "r²SCAN", "starting_structure": "a calculated one from the Alexandria database"}, "values": {"filled_shells": {"Ni 3d": {"electrons_per_atom": 8.8, "centre_eV": -2.47, "lower_mark_eV": -4.7, "upper_mark_eV": -1.0}, "Pt 5d": {"electrons_per_atom": 8.8, "centre_eV": -3.98, "lower_mark_eV": -6.6, "upper_mark_eV": -1.6}, "P 3p": {"electrons_per_atom": 3.6, "centre_eV": -5.85, "lower_mark_eV": -8.0, "upper_mark_eV": -1.7}}, "states_at_the_fermi_level_per_eV_per_atom": 0.42, "mean_states_per_eV_per_atom_in_ranges_from_the_fermi_level": {"−1.5 to 0 eV": 0.68, "−0.3 to 0 eV": 0.5, "0 to 0.3 eV": 0.36, "0 to 1.5 eV": 0.4}, "shares_at_the_fermi_level_percent": {"Ni 3d": 36, "Pt 5d": 25, "P 3p": 22, "the rest": 17}, "states_at_the_fermi_level_per_eV_per_atom_of_its_element": {"Ni 3d": 0.45, "Pt 5d": 0.31, "P 3p": 0.28}}, "ground_state": {"method": "r²SCAN", "program": "our DFT code", "energy_above_hull_meV_per_atom": 79, "magnetic_order": "none"}, "notes_on_the_results": {"notes": ["Within 1.5 eV of the Fermi level the density of states, per eV and atom and averaged over about 0.1 eV, is highest (1.31) at the lower end of that range. Within 1.5 eV of the Fermi level it is lowest (0.34) at +0.25 eV."]}, "run_times": {"this_property": ["Our DFT code, r²SCAN single point with density of states (6 atoms, 630 k-points, 3,648-point k-mesh for the density of states): 44 s on 16 vCPUs (Intel Xeon)."]}}